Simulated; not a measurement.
{"formula": "Ta3Mo", "space_group": "Immm", "property": "orbital make-up of the electronic states", "method": {"name": "r²SCAN, with Löwdin's projections of the states", "program": "our DFT code", "known_error": "In our tests on 61 crystals, our DFT code and VASP agreed within 0.05 eV on a centre and 1 point on a share nine times in ten, but another choice of orbitals often changes a share by 10 to 60% of itself, and typically moves a centre by 0.1 eV, or by 0.3 for an early metal's d and 0.7 for a metal's p."}, "notes": ["Our DFT code projects the states on free atoms' orbitals, made orthogonal by Löwdin's method, and our own script averages over energy, so counts and shares are approximate.", "A shell's centre is the mean energy of the middle 80% of its filled states, over all its element's atoms, and its marks are the means around their 10% and 90% points. Its count includes its share of the bonds, so a formally empty shell has one too.", "Energies are from the Fermi level, and states are counted down to −17 eV. A shell may have gaps between its marks, so its centre is a mean and needn't be a level. Weight in a distant band can pull a mark far out, and the centre too.", "Densities of states are of both spins, and are converged to about 5%, except beside narrow peaks and in dips. Those at the Fermi level are averaged over about 0.1 eV, so beside a steep edge they take in its tail.", "The rest of the states lies in shells that aren't named, such as most elements' outer s, or in no orbital, as between the atoms. Most metals' empty p shells aren't projected on, so their neighbours' counts and shares take in part of that weight.", "These states are calculated without spin–orbit coupling, which would split Ta 5d."], "structure": {"cell": {"a": 3.245, "b": 4.627, "c": 9.251}, "sites": [["Ta", "2a", 0, 0, 0], ["Ta", "4j", 0.5, 0, 0.2612], ["Mo", "2c", 0.5, 0.5, 0]], "relaxed_in": "r²SCAN", "starting_structure": "a calculated one from the Alexandria database"}, "values": {"filled_shells": {"Ta 5d": {"electrons_per_atom": 4.0, "centre_eV": -1.95, "lower_mark_eV": -3.9, "upper_mark_eV": -0.4}, "Mo 4d": {"electrons_per_atom": 5.4, "centre_eV": -1.99, "lower_mark_eV": -3.9, "upper_mark_eV": -0.6}}, "states_at_the_fermi_level_per_eV_per_atom": 0.88, "mean_states_per_eV_per_atom_in_ranges_from_the_fermi_level": {"−1.5 to 0 eV": 1.27, "−0.3 to 0 eV": 0.95, "0 to 0.3 eV": 0.83, "0 to 1.5 eV": 0.5}, "shares_at_the_fermi_level_percent": {"Ta 5d": 68, "Mo 4d": 17, "the rest": 15}, "states_at_the_fermi_level_per_eV_per_atom_of_its_element": {"Ta 5d": 0.8, "Mo 4d": 0.59}}, "ground_state": {"method": "r²SCAN", "program": "our DFT code", "energy_above_hull_meV_per_atom": 7, "magnetic_order": "none"}, "notes_on_the_results": {"notes": ["Within 1.5 eV of the Fermi level the density of states, per eV and atom and averaged over about 0.1 eV, is highest (1.51) at −0.80 eV. It stays above half of that from −2.12 to +0.28 eV, which reaches beyond those 1.5 eV. Within 1.5 eV of the Fermi level it is lowest (0.33) at +1.10 eV."]}, "run_times": {"this_property": ["Our DFT code, r²SCAN single point with density of states (4 atoms, 12×12×12 k-mesh, 21×21×21 k-mesh for the density of states): 19 s on 16 vCPUs (AMD EPYC)."]}}